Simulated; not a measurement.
{"formula": "CeTa3O9", "space_group": "C2/m", "property": "magnetic ordering temperature, exchange couplings and magnons", "method": {"name": "r²SCAN+U (U = 1 eV on Ce) fit to collinear orders' energies, with a classical Monte Carlo", "program": "The DFT code and UppASD 6.0.2", "known_error": "Our tests had too few crystals with such spins to give its error."}, "notes": ["These values belong to the calculated collinear order, which may well not be the real one, and another order would have others.", "The couplings are from the energies of collinear orders, with the relaxed crystal held. 16 runs were made, in cells of up to 52 atoms. The k-meshes have 16 to 30 points.", "The Curie–Weiss temperature is much rougher than an ordering temperature, and can have the wrong sign where couplings compete.", "With the same couplings, quantum spins S would have mean-field and Curie–Weiss temperatures (S + 1)/S times as large as these classical ones.", "With a U the couplings and magnons may still be too strong. Classical spins order too low, which can hide that in the temperature.", "The remaining notes are on the crystal's structure and ground state.", "A real form can lie above another if it is made at high pressure or temperature. DFT can also misrank two forms, as r²SCAN puts rutile above anatase, and hcp Co above bcc.", "In our tests on UO₂, CeO₂ and CeF₃, the gap in r²SCAN+U was about 1 to 3 eV too narrow (against the measured gaps in Chen and Kaltsoyannis, J. Phys. Chem. C 126, 11426, 2022; Lukens et al., Chemical Science, 2023; and Itoh et al., Journal of Luminescence, 2009).", "r²SCAN+U can choose the wrong magnetic order, or give one to a crystal that really has none."], "caution": "Some of these results are doubtful; see the notes after them.", "values": {"neel_temperature_K": null}, "structure": {"cell": {"a": 12.444, "b": 7.642, "c": 6.598, "beta": 93.45}, "sites": [["Ce", "4i", 0.2402, 0, 0.5472], ["Ta", "4e", 0.25, 0.25, 0], ["Ta", "8j", 0.0319, 0.2491, 0.2623], ["O", "4i", 0.0376, 0, 0.2285], ["O", "4i", 0.2318, 0, 0.9254], ["O", "4i", 0.4331, 0, 0.7064], ["O", "8j", 0.0912, 0.2324, 0.5653], ["O", "8j", 0.0918, 0.2819, 0.9515], ["O", "8j", 0.2054, 0.2154, 0.2765]], "relaxed_in": "r²SCAN+U (U = 1 eV on Ce)", "starting_structure": "a measured one from the Crystallography Open Database"}, "ground_state": {"method": "r²SCAN+U", "program": "dft", "energy_above_hull_meV_per_atom": 7, "magnetic_order": "antiferromagnetic", "kind_of_order_is_decided_in_this_method": false}, "notes_on_the_results": {"notes": ["Because of the f moments of Ce, none of the figures below is given as a value.", "They are fitted to E = −Σ J e·e over pairs of unit vectors, so a positive J favours parallel spins. There are 7 couplings, out to 7.6 Å, which take in those of longer bonds. Of the couplings, 4 are too small to tell from none, and taken as none. The fit misses the energies by 0.00 meV per spin, where those energies span 0.43 meV per spin. The spins are Ce 1.0 μB, by the orders' net moments. Spin–orbit coupling is left out, and the functional describes the f moments of Ce badly, so what follows may be far from the truth.", "The chief couplings in meV, each with the first atom's number of such neighbours and how their spins lie: Ce–Ce −0.19 (2 at 3.88 Å, opposed), −0.02 (2 at 7.08 Å, opposed), 0.00 (4 at 7.30 Å, parallel).", "All of one atom's couplings add up to: Ce +0.43 meV. In such a sum each counts as positive where it favours this order. In the model, parallel spins lie 0.43 meV per spin above this order, with the structure held.", "In the model this order is stable against every small turn, so no spiral, canting or other order lies lower.", "In a classical Monte Carlo (UppASD) it orders at 0.58 K, against 1.7 K in mean field. In one direction its order has next to no stiffness, since its layers or chains are hardly coupled or since couplings cancel, and a lone layer or chain of such spins never quite orders. So the Monte Carlo's figure is only an estimate: the temperature at which the order spreads across the finite sample that was simulated, or across one of its layers. Whether and where the real crystal orders would depend on its anisotropy and on quantum fluctuations, which are left out. The Curie–Weiss temperature is −1.6 K.", "Magnons, by UppASD's linear spin-wave theory without anisotropy: their band is 0.86 meV wide, and long waves travel at 0.50 km/s in the fastest direction and 0.07 in the slowest.", "The remaining notes are on the crystal's structure and ground state.", "The crystal lies 7 meV per atom above another structure of this formula, one built by analogy with a form of NdTa₃O₉, in space group P2_1/m.", "The magnetic order is undecided, since the lowest states are too close to rank with confidence.", "The gap depends on the order: in r²SCAN+U and on the same k-points, another state, with a net moment of 1.0 μB per formula unit, has a gap that is 0.09 eV narrower."]}, "run_times": {"this_property": ["r²SCAN+U single point, 2 runs (26 atoms, 30 k-points, spin-polarised): 53 to 70 s each on 4 vCPUs (AMD EPYC).", "r²SCAN+U single point, 14 runs (52 atoms, spin-polarised): from 28 s to 70 s (both of those: 18 k-points) on 16 vCPUs (AMD EPYC), summing to 12 min.", "UppASD, classical Heisenberg Monte Carlo temperature scan with the model's ground state and spin waves (2 spins and 8 couplings per cell, supercells of some thousands of spins): 14 s on 16 vCPUs (Intel Xeon).", "Together these used 3.3 vCPU-hours."]}}